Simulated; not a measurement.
{"formula": "Zr4C2Sb", "space_group": "Cmcm", "property": "orbital make-up of the electronic states", "method": {"name": "r²SCAN, with Löwdin's projections of the states", "program": "our DFT code", "known_error": "In our tests on 61 crystals, our DFT code and VASP agreed within 0.05 eV on a centre and 1 point on a share nine times in ten, but another choice of orbitals often changes a share by 10 to 60% of itself, and typically moves a centre by 0.1 eV, or by 0.3 for an early metal's d and 0.7 for a metal's p."}, "notes": ["Our DFT code projects the states on free atoms' orbitals, made orthogonal by Löwdin's method, and our own script averages over energy, so counts and shares are approximate.", "A shell's centre is the mean energy of the middle 80% of its filled states, over all its element's atoms, and its marks are the means around their 10% and 90% points. Its count includes its share of the bonds, so a formally empty shell has one too.", "Energies are from the Fermi level, and states are counted down to −17 eV. A shell may have gaps between its marks, so its centre is a mean and needn't be a level. Weight in a distant band can pull a mark far out, and the centre too.", "Densities of states are of both spins, and are converged to about 5%, except beside narrow peaks and in dips. Those at the Fermi level are averaged over about 0.1 eV, so beside a steep edge they take in its tail.", "The rest of the states lies in shells that aren't named, such as most elements' outer s, or in no orbital, as between the atoms. Most metals' empty p shells aren't projected on, so their neighbours' counts and shares take in part of that weight.", "These states are calculated without spin–orbit coupling, which would split Sb 5p."], "values": {"filled_shells": {"Zr 4d": {"electrons_per_atom": 3.0, "centre_eV": -2.53, "lower_mark_eV": null, "upper_mark_eV": -0.5}, "C 2p": {"electrons_per_atom": 3.3, "centre_eV": -3.02, "lower_mark_eV": -4.5, "upper_mark_eV": -2.0}, "Sb 5s": {"electrons_per_atom": 1.5, "centre_eV": -10.39, "lower_mark_eV": -11.3, "upper_mark_eV": -8.3}, "Sb 5p": {"electrons_per_atom": 3.6, "centre_eV": -3.72, "lower_mark_eV": -5.2, "upper_mark_eV": -1.9}}, "states_at_the_fermi_level_per_eV_per_atom": 0.29, "mean_states_per_eV_per_atom_in_ranges_from_the_fermi_level": {"−1.5 to 0 eV": 0.48, "−0.3 to 0 eV": 0.35, "0 to 0.3 eV": 0.25, "0 to 1.5 eV": 0.44}, "shares_at_the_fermi_level_percent": {"Zr 4d": 88, "C 2p": 6, "Sb 5p": 2, "the rest": 4}, "states_at_the_fermi_level_per_eV_per_atom_of_its_element": {"Zr 4d": 0.45, "C 2p": 0.062, "Sb 5s": 0.004, "Sb 5p": 0.041}}, "structure": {"cell": {"a": 3.544, "b": 11.363, "c": 12.029}, "sites": [["Zr", "4a", 0, 0, 0], ["Zr", "4c", 0, 0.4143, 0.25], ["Zr", "8f", 0, 0.2604, 0.6022], ["C", "8f", 0, 0.3648, 0.0618], ["Sb", "4c", 0, 0.108, 0.25]], "relaxed_in": "r²SCAN", "starting_structure": "a calculated one from the Alexandria database"}, "ground_state": {"method": "r²SCAN", "program": "our DFT code", "energy_above_hull_meV_per_atom": 68, "magnetic_order": "none"}, "notes_on_the_results": {"notes": ["Part of Zr 4d lies far down, among the s bands, which pull its lower mark down to −7.3 eV, so that isn't given as a value.", "Within 1.5 eV of the Fermi level the density of states, per eV and atom and averaged over about 0.1 eV, is highest (0.74) at −0.65 eV. It stays above half of that from −1.43 to −0.18 eV. Within 1.5 eV of the Fermi level it is lowest (0.24) at +0.20 eV."]}, "run_times": {"this_property": ["Our DFT code, r²SCAN single point with density of states (14 atoms, 363 k-points, 2,166-point k-mesh for the density of states): 40 s on 16 vCPUs (AMD EPYC)."]}}